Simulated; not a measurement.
{"formula": "LaRhN3", "space_group": "Cmmm", "property": "band gap", "method": {"name": "HSE06, without phonons or spin–orbit coupling", "program": "dft", "known_error": "In our tests HSE06 closed several narrow gaps, of up to 0.3 eV, and an optical one of 0.75 eV. A zero can also be false where the real crystal has a lower symmetry."}, "notes": ["The calculation keeps the crystal's symmetry, so it could miss a gap that needs orbitals or charges to order, or atoms to pair."], "values": {"band_gap_eV": 0.0}, "structure": {"cell": {"a": 5.71, "b": 14.126, "c": 3.478}, "sites": [["La", "4i", 0, 0.1659, 0], ["Rh", "4j", 0, 0.3569, 0.5], ["N", "4f", 0.25, 0.25, 0.5], ["N", "8q", 0.2375, 0.4576, 0.5]], "relaxed_in": "r²SCAN", "starting_structure": "a calculated one from the Alexandria database"}, "ground_state": {"method": "r²SCAN", "program": "dft", "energy_above_hull_meV_per_atom": 51, "band_gap_eV": 0.0, "magnetic_order": "none"}, "run_times": {"this_property": ["HSE06 single point with band energies (10 atoms, 96 k-points, bands at 6 k-points): 30 s on 16 vCPUs (AMD EPYC).", "HSE06 single point (10 atoms, 96 k-points): 20 s on 16 vCPUs (AMD EPYC).", "Together these used 13 vCPU-minutes."]}}